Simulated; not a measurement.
{"formula": "TmCuSn", "space_group": "P6_3/mmc", "property": "orbital make-up of the electronic states", "method": {"name": "r²SCAN, with Löwdin's projections of the states", "program": "our DFT code", "known_error": "In our tests on 61 crystals, our DFT code and VASP agreed within 0.05 eV on a centre and 1 point on a share nine times in ten, but another choice of orbitals often changes a share by 10 to 60% of itself, and typically moves a centre by 0.1 eV, or by 0.3 for an early metal's d and 0.7 for a metal's p."}, "notes": ["Our DFT code projects the states on free atoms' orbitals, made orthogonal by Löwdin's method, and our own script averages over energy, so counts and shares are approximate.", "A shell's centre is the mean energy of the middle 80% of its filled states, over all its element's atoms, and its marks are the means around their 10% and 90% points. Its count includes its share of the bonds, so a formally empty shell has one too.", "Energies are from the Fermi level, and states are counted down to −12 eV, or −17 for Tm 5d, Sn 5s and Sn 5p. A shell may have gaps between its marks, so its centre is a mean and needn't be a level. Weight in a distant band can pull a mark far out, and the centre too.", "Densities of states are of both spins, and are converged to about 5%, except beside narrow peaks and in dips. Those at the Fermi level are averaged over about 0.1 eV, so beside a steep edge they take in its tail.", "The rest of the states lies in shells that aren't named, such as most elements' outer s, or in no orbital, as between the atoms. Most metals' empty p shells aren't projected on, so their neighbours' counts and shares take in part of that weight.", "The d shell of Tm is wide enough to take in part of the neighbours' states, so its weight in the filled states and at the Fermi level can be too high.", "These states are calculated without spin–orbit coupling, which would split Sn 5p.", "The remaining notes are on the crystal's structure and ground state.", "A real form can lie above another if it is made at high pressure or temperature. DFT can also misrank two forms, as r²SCAN puts rutile above anatase, and hcp Co above bcc.", "Tm is calculated as trivalent, with its 4f electrons held in the core, so their moment and levels are left out. Its PAW file is pslibrary's, regenerated with an added f projector that was set by agreement with VASP.", "The ground state's values with spin–orbit coupling are our DFT code's without it, plus the changes that VASP finds in r²SCAN, since our DFT code can't add it with our PAW files that hold 4f electrons in the core."], "structure": {"cell": {"a": 4.448, "c": 7.311}, "sites": [["Tm", "2a", 0, 0, 0], ["Cu", "2c", "1/3", "2/3", 0.25], ["Sn", "2d", "1/3", "2/3", 0.75]], "relaxed_in": "r²SCAN", "starting_structure": "a calculated one from the Materials Project"}, "values": {"filled_shells": {"Tm 5d": {"electrons_per_atom": 2.2, "centre_eV": -2.6, "lower_mark_eV": -7.0, "upper_mark_eV": -0.5}, "Cu 3d": {"electrons_per_atom": 9.7, "centre_eV": -3.31, "lower_mark_eV": -4.0, "upper_mark_eV": -2.5}, "Sn 5s": {"electrons_per_atom": 1.3, "centre_eV": -8.11, "lower_mark_eV": -9.2, "upper_mark_eV": -4.4}, "Sn 5p": {"electrons_per_atom": 3.4, "centre_eV": -2.77, "lower_mark_eV": -5.1, "upper_mark_eV": -0.8}}, "states_at_the_fermi_level_per_eV_per_atom": 0.29, "mean_states_per_eV_per_atom_in_ranges_from_the_fermi_level": {"−1.5 to 0 eV": 0.48, "−0.3 to 0 eV": 0.26, "0 to 0.3 eV": 0.33, "0 to 1.5 eV": 0.4}, "shares_at_the_fermi_level_percent": {"Tm 5d": 62, "Sn 5p": 19, "Cu 3d": 10, "Sn 5s": 1, "the rest": 9}, "states_at_the_fermi_level_per_eV_per_atom_of_its_element": {"Tm 5d": 0.53, "Cu 3d": 0.088, "Sn 5s": 0.009, "Sn 5p": 0.16}}, "ground_state": {"method": "r²SCAN", "program": "our DFT code", "energy_above_hull_meV_per_atom": 87, "magnetic_order_without_4f_moments": "none"}, "notes_on_the_results": {"notes": ["Within 1.5 eV of the Fermi level the density of states, per eV and atom and averaged over about 0.1 eV, is highest (0.64) at −0.60 eV. Within 1.5 eV of the Fermi level it is lowest (0.26) at −0.25 eV.", "The remaining notes are on the crystal's structure and ground state.", "The crystal lies 87 meV per atom above another structure of this formula, one built by analogy with a form of TmAuSn, in space group F-43m."]}, "run_times": {"this_property": ["Our DFT code, r²SCAN single point with density of states (6 atoms, 405 k-points, 2,601-point k-mesh for the density of states): 23 s on 4 vCPUs (AMD EPYC)."]}}